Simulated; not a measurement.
{"formula": "IrVTe4", "space_group": "Cm", "property": "one free layer's structure and bands, and the energy to peel it off the crystal", "method": {"name": "r²SCAN+rVV10, with HSE06 for the gap that is marked so", "program": "dft", "known_error": "In our tests its exfoliation energies lay within the wide scatter of measurements for three crystals and 35% under the one measurement for a fourth, the gaps of 11 monolayers were on average a fifth narrower than tunnelling spectra give on a substrate (which itself narrows them), and the ionisation energies of three dichalcogenides were within 0.15 eV of the usual values on a substrate, so that with the narrow gaps their affinities came out 0.4 to 0.6 eV too large, while wide-gap BN's ionisation energy was 1.5 eV too small. Those tests were all without HSE06."}, "notes": ["Those differ slightly, which adds to the error of any difference between the runs, and can by itself fail a check.", "Energies are for each Å² that the layer has in the crystal.", "X lies along the layer's a, and Y along its b.", "The layer is polar, so its ionisation energies and affinities are for its lower face and then its upper one, by the heights in its structure.", "The layer's other figures leave out spin–orbit coupling.", "The shortest contact between the crystal's layers is Te–Te.", "The layer was relaxed with about 14 Å of vacuum between its images, keeping its symmetry, and wasn't tested for distortions or unstable vibrations. Its cell is converged to about 0.3% by its stress, with any steps made between relaxations in fixed cells.", "The space group and the ground state are the bulk crystal's, as are the sizes of the errors in the later notes, though their warnings about the method hold for the layer too.", "The remaining notes are on the crystal's structure and ground state.", "r²SCAN+rVV10 can give a metal moments that are too large, or that the real one lacks, and can choose the wrong order."], "caution": "Some of these results are doubtful; see the notes after them.", "structure": {"free_layer": {"layer_group_in_its_standard_setting": "pm11", "cell": {"a": 3.736, "b": 6.131, "gamma": 90.0}, "columns": ["element", "x", "y", "height_Å"], "atoms": [["Ir", 0.0, 0.0554, 0.081], ["V", 0.5, 0.6712, -0.053], ["Te", 0.0, 0.7627, -1.863], ["Te", 0.5, 0.2656, -1.3], ["Te", 0.0, 0.4398, 1.422], ["Te", 0.5, 0.9387, 1.863]], "relaxed_in": "r²SCAN+rVV10"}, "bulk_crystal": {"cell": {"a": 13.589, "b": 3.854, "c": 6.26, "beta": 112.44}, "sites": [["Ir", "2a", 0, 0, 0], ["V", "2a", 0.4869, 0, 0.5936], ["Te", "2a", 0.0985, 0, 0.4654], ["Te", "2a", 0.3926, 0, 0.111], ["Te", "2a", 0.6373, 0, 0.9942], ["Te", "2a", 0.8488, 0, 0.5805]], "relaxed_in": "r²SCAN+rVV10", "starting_structure": "a calculated one from the Alexandria database"}}, "values": {"exfoliation_energy_meV_per_Å2": 24.8, "exfoliation_energy_meV_per_atom": 100, "layer_band_gap_eV": 0.13, "layer_gap_is_direct": null, "layer_least_direct_gap_eV": 0.2, "layer_least_direct_gap_at": "Y", "layer_band_gap_hse06_eV": 0.65, "layer_band_gap_with_spin_orbit_eV": 0.0, "layer_ionisation_energy_eV": [4.81, 4.8], "layer_electron_affinity_eV": [4.67, 4.66], "layer_step_in_vacuum_level_eV": 0.01, "layer_magnetic_order": "none", "layer_thickness_between_outermost_nuclei_Å": 3.73, "layer_strain_when_freed_percent": {"least": -3.1, "greatest": -2.1}, "layer_spacing_in_the_crystal_Å": 6.28, "shortest_contact_between_layers_Å": 3.7}, "ground_state": {"method": "r²SCAN+rVV10", "program": "dft", "energy_above_hull_meV_per_atom": 64, "magnetic_order": "antiferromagnetic"}, "notes_on_the_results": {"notes": ["The layer's gap comes out indirect, with its valence top at Γ and its conduction bottom at Y, but by under 0.1 eV, too little for the method to settle.", "In HSE06, by the DFT code, at the same positions and without spin–orbit coupling or a dipole correction, the layer's gap is 0.65 eV, direct or nearly so. The crystal's gap in HSE06 is zero.", "In the DFT code's r²SCAN+rVV10, with no dipole correction, the layer's gap is none, or under 0.05 eV, with spin–orbit coupling and 0.13 eV without. The coupling may have inverted the bands, which wasn't tested.", "The crystal's moments died in the free layer, and its values are without them. A run can lose moments even where they would lower its energy, so the layer may still be magnetic.", "The remaining notes are on the crystal's structure and ground state.", "Another structure of this formula, one built by analogy with a form of TaIrTe₄, in space group Pmn2_1, lies 16 meV per atom below the crystal."]}, "run_times": {"this_property": ["r²SCAN+rVV10 single point, 13 runs (spin-polarised): from 25 s (6 atoms, 135 k-points, cell with vacuum) to 3.7 min (12 atoms, 810 k-points) on 16 vCPUs (AMD EPYC), summing to 25 min.", "r²SCAN+rVV10 single point, 2 runs (6 atoms): 7 s (30 k-points) and 9 s (45 k-points, cell with vacuum) on 4 vCPUs (AMD EPYC).", "r²SCAN+rVV10 relaxation in a fixed cell, 5 runs (6 atoms, 135 k-points, cell with vacuum): from 19 s (6 steps) to 25 s (5 steps) on 16 vCPUs (AMD EPYC), summing to 1.9 min.", "r²SCAN+rVV10 single point with band energies, 2 runs (6 atoms, 45 k-points, bands at 108 k-points, cell with vacuum): 18 s each on 16 vCPUs (AMD EPYC).", "r²SCAN+rVV10 single point with band energies, 2 runs (6 atoms, 45 k-points, bands at 30 k-points, cell with vacuum): 14 s each on 4 vCPUs (AMD EPYC).", "HSE06 single point with band energies, 2 runs (6 atoms, 50 k-points): 38 s (bands at 4 k-points) and 43 s (bands at 5 k-points) on 32 vCPUs (AMD EPYC).", "HSE06 single point (6 atoms, 50 k-points): 2.5 min on 32 vCPUs (AMD EPYC).", "HSE06 single point with band energies (12 atoms, 70 k-points, bands at 7 k-points, spin-polarised): 70 min on 16 vCPUs (AMD EPYC).", "HSE06 single point with band energies (12 atoms, 70 k-points, bands at 7 k-points, spin-polarised): 9.0 min on 32 vCPUs (AMD EPYC).", "PBEsol+U single point, 6 runs (12 atoms, 8 k-points, spin-polarised): 5 to 10 s each on 4 vCPUs (AMD EPYC), summing to 46 s.", "PBEsol+U search for the lowest filling of the orbitals (12 atoms, 8 k-points, spin-polarised, light settings): 19 s on 4 vCPUs (AMD EPYC).", "r²SCAN+rVV10+SOC single point with band energies, 2 runs (6 atoms, 30 k-points): 16 s (bands at 14 k-points) and 62 s (with a search for the band edges over many further k-points) on 16 vCPUs (AMD EPYC).", "Together these used 33 vCPU-hours."]}}